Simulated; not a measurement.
{"formula": "C12H34N2Nd2O26P4", "space_group": "P-1", "property": "effective masses", "method": {"name": "r²SCAN+rVV10 without spin–orbit coupling or phonons, as the bare bands' conductivity masses, averaged over each edge's carriers at 300 K", "program": "Our DFT code and BoltzTraP2 26.3.1"}, "notes": ["A carrier's mass is the harmonic mean over directions.", "The distance to the next band is the least at one k-point, among the states within 0.1 eV of the edge.", "A density-of-states mass gives the effective density of states at 300 K, and can lie under the conductivity mass where a band isn't parabolic.", "Real 4f levels, which are left out, can lie within the gap, and then take the place of a band edge.", "Values are capped at 50 mₑ. A heavier mass is only rough, and the interpolation's noise can make it far too light.", "Coordinates of k are in the reciprocal axes of the conventional cell.", "The remaining notes are on the crystal's structure and ground state.", "Nd is calculated as trivalent, with its 4f electrons held in the core, so their moment and levels are left out. Its PAW file is pslibrary's, regenerated with an added f projector that was set by agreement with VASP.", "The gap in r²SCAN+rVV10 is usually too narrow, but the 4f levels that are left out, above all Pr's and Tb's, can really lie inside a wide gap, and make the real one narrower still."], "caution": "Some of these results are doubtful; see the notes after them.", "structure": {"cell": {"a": 9.352, "b": 9.659, "c": 9.68, "alpha": 106.56, "beta": 98.91, "gamma": 110.54}, "sites": [["N", "2i", 0.2413, 0.3333, 0.1877], ["H", "2i", 0.0476, 0.1125, 0.1208], ["H", "2i", 0.1122, 0.2387, 0.9605], ["H", "2i", 0.1586, 0.1879, 0.3088], ["H", "2i", 0.1724, 0.3901, 0.2318], ["H", "2i", 0.2571, 0.9034, 0.9126], ["H", "2i", 0.2366, 0.6641, 0.8197], ["H", "2i", 0.3186, 0.2914, -0.0088], ["H", "2i", 0.3264, 0.4717, 0.4869], ["H", "2i", 0.3514, 0.0678, 0.6635], ["H", "2i", 0.383, 0.7961, 0.8008], ["H", "2i", 0.3994, 0.3233, 0.4548], ["H", "2i", 0.4348, 0.8246, 0.5608], ["H", "2i", 0.441, 0.8263, 0.399], ["H", "2i", 0.4373, 0.5519, 0.2862], ["H", "2i", 0.4757, 0.724, 0.1304], ["H", "2i", 0.486, 0.386, 0.2414], ["H", "2i", 0.4942, 0.0399, 0.7472], ["Nd", "2i", 0.0901, 0.7267, 0.316], ["C", "2i", 0.0313, 0.4436, 0.4529], ["C", "2i", 0.0831, 0.0414, 0.5586], ["C", "2i", 0.1692, 0.1713, 0.1951], ["C", "2i", 0.2302, 0.3284, 0.0304], ["C", "2i", 0.4074, 0.4334, 0.2895], ["C", "2i", 0.4184, 0.4394, 0.4488], ["P", "2i", 0.2486, 0.5174, 0.0138], ["P", "2i", 0.2641, 0.0349, 0.148], ["O", "2i", 0.0304, 0.3285, 0.4873], ["O", "2i", 0.0807, 0.4796, 0.3489], ["O", "2i", 0.1069, 0.1544, 0.6738], ["O", "2i", 0.1606, 0.4767, 0.853], ["O", "2i", 0.1591, 0.8913, 0.1738], ["O", "2i", 0.183, 0.9861, 0.5262], ["O", "2i", 0.1896, 0.5948, 0.1358], ["O", "2i", 0.246, 1.0018, 0.9767], ["O", "2i", 0.2718, 0.7641, 0.8021], ["O", "2i", 0.369, 0.7909, 0.4588], ["O", "2i", 0.4291, 0.6229, 0.0385], ["O", "2i", 0.4372, 0.1087, 0.2396], ["O", "2i", 0.4638, 0.1214, 0.7271]], "relaxed_in": "r²SCAN+rVV10", "starting_structure": "a measured one from the Crystallography Open Database"}, "values": {"electron_mass_mₑ": "over 50", "electron_masses_by_direction_mₑ": {"at 14° from a": "over 50", "at 18° from [01−1]": "over 50", "at 16° from [111]": "over 50"}, "electron_density_of_states_mass_mₑ": 19, "effective_density_of_conduction_states_at_300_K_per_cm3": 2e+21, "conduction_bottom_at": "zone-boundary point k = (0, 0.5, 0)", "distance_to_the_next_conduction_band_eV": 0.04, "hole_mass_mₑ": "over 50", "hole_masses_by_direction_mₑ": {"along [011]": 22, "at 9° from the normal to the bc plane": "over 50", "at 9° from [01−1]": "over 50"}, "hole_density_of_states_mass_mₑ": 15, "effective_density_of_valence_states_at_300_K_per_cm3": 1.4e+21, "valence_top_at": "zone-boundary point k = (0.5, 0, 0)", "distance_to_the_next_valence_band_eV": 0.04}, "ground_state": {"method": "r²SCAN+rVV10", "program": "our DFT code", "energy_above_hull_meV_per_atom": 138, "magnetic_order_without_4f_moments": "none"}, "notes_on_the_results": {"notes": ["Electrons, whose edge lies at the zone-boundary point k = (0, 0.5, 0): 280 mₑ at 14° from a, 400 at 18° from [01−1] and 940 at 16° from [111], with a harmonic mean of 420. Their density-of-states mass, with all bands and valleys, is 18.8 mₑ. At the edge's own wavevector, the next band lies 0.07 eV higher. Among the states within 0.1 eV of the edge, that vertical distance falls to about 0.04 eV.", "Holes, whose edge lies at the zone-boundary point k = (0.5, 0, 0): 22.3 mₑ along [011], 290 at 9° from the normal to the bc plane and 390 at 9° from [01−1], with a harmonic mean of 59. Their density-of-states mass, with all bands and valleys, is 14.8 mₑ. At the edge's own wavevector, the next band lies 0.12 eV lower. Among the states within 0.1 eV of the edge, that vertical distance falls to about 0.04 eV."], "on_the_method": {"known_error": "We have no test on bands as narrow as its electrons' and holes', whose masses depend strongly on the functional, and whose real carriers often hop as small polarons."}}, "run_times": {"this_property": ["Our DFT code, r²SCAN+rVV10 single point with band energies, 4 runs (80 atoms, 18 k-points): from 24 s (bands at 40 k-points) to 94 s (bands at 320 k-points) on 16 vCPUs (AMD EPYC), summing to 4.1 min.", "BoltzTraP2, band interpolation and Boltzmann transport (80 atoms, 5 bands, 50 irreducible k-points): 3 s on 4 vCPUs (AMD EPYC).", "Together these used 66 vCPU-minutes."]}}